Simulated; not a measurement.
{"series": "Core levels after adsorption of H2S and the thiols, RSH, on bare Rh(111)", "what_changes": "the group R", "about": "These values are gathered from the members' own records, and the series may have further members that aren't given here. A pair of members is compared in the methods that have both. The methods disagree on it if two put it in opposite orders, each by more than any stated margin, and it's otherwise too close to tell if one is within that margin. Signs are counted likewise. A percentage is null where the mean size is within the margin. Agreement between methods doesn't show that they're right.", "quantities": [{"quantity": "S 2p3/2 binding energy from the Fermi level, in eV", "methods_and_checks": ["Plane-wave PAW DFT in VASP 6.6.1, as the difference of total energies with and without a core hole, corrected on a surface for the hole's periodic images. Each functional takes the same structure, which r²SCAN+rVV10 in our DFT code relaxed, mostly from a learned potential's proposal. Each element's binding energies are tied to one measured line, so the functionals' agreement on their size shows little, and it's their changes between members that test them. The runs have a frozen core, and on our test molecules r²SCAN's 2p shifts of Al, Si, P and S were on average 6 to 7% larger than all-electron PySCF's, by up to 0.6 eV, and some metals' were off by as large a share or more. A small shift whose initial- and final-state parts nearly cancel can be off by a larger one. A member with unlike atoms of an element gives the sort that its note names. Unless the quantity names an element, that atom can be of another element from one member to the next, as the one that binds comes first. Outside metals each face has its own zero, its vacuum level, so a change of binding energy between faces includes that of their potentials, and spectra wouldn't show it as it stands. Members can differ in their site and coverage, and their own records have the known errors."], "members": [{"member": "H2S", "note": "2p3/2 of S in H2S, bonded to 2 H, and to 2 Rh of the surface", "r²SCAN": 164.22, "RPBE": 164.15, "PBEsol": 164.13}, {"member": "MeSH", "note": "2p3/2 of S in MeSH, bonded to H and C, and to 2 Rh of the surface; its sort is unchecked against measurements", "r²SCAN": 164.17, "RPBE": 164.13, "PBEsol": 164.11}, {"member": "EtSH", "note": "2p3/2 of S in EtSH, bonded to H and C, and to 2 Rh of the surface; its sort is unchecked against measurements", "r²SCAN": 164.06, "RPBE": 164.03, "PBEsol": 164.01}, {"member": "BuSH", "note": "2p3/2 of S in BuSH, bonded to H and C, and to 2 Rh of the surface; its sort is unchecked against measurements", "r²SCAN": 164.0, "RPBE": 163.96, "PBEsol": 163.96}], "agreement": {"margin": 0.1, "all methods": {"on_each_member's_sign": {"agree": 4, "disagree": 0}, "on_each_pair's_order": {"agree": 3, "disagree": 0, "too_close_to_tell": 3}}, "RPBE against r²SCAN": {"on_each_member's_sign": {"agree": 4, "disagree": 0}, "on_each_pair's_order": {"agree": 3, "disagree": 0, "too_close_to_tell": 3}, "mean_difference": -0.045, "mean_absolute_difference_as_percent_of_the_mean_size": 0.0, "mean_absolute_difference_in_changes_between_members_as_percent_of_their_mean_size": 15.6}, "PBEsol against r²SCAN": {"on_each_member's_sign": {"agree": 4, "disagree": 0}, "on_each_pair's_order": {"agree": 3, "disagree": 0, "too_close_to_tell": 3}, "mean_difference": -0.06, "mean_absolute_difference_as_percent_of_the_mean_size": 0.0, "mean_absolute_difference_in_changes_between_members_as_percent_of_their_mean_size": 20.8}}}, {"quantity": "shift of the named atom's line from the free molecule's, in eV", "methods_and_checks": ["Plane-wave PAW DFT in VASP 6.6.1, as the difference of total energies with and without a core hole, corrected on a surface for the hole's periodic images. Each functional takes the same structure, which r²SCAN+rVV10 in our DFT code relaxed, mostly from a learned potential's proposal. Each element's binding energies are tied to one measured line, so the functionals' agreement on their size shows little, and it's their changes between members that test them. The runs have a frozen core, and on our test molecules r²SCAN's 2p shifts of Al, Si, P and S were on average 6 to 7% larger than all-electron PySCF's, by up to 0.6 eV, and some metals' were off by as large a share or more. A small shift whose initial- and final-state parts nearly cancel can be off by a larger one. A member with unlike atoms of an element gives the sort that its note names. Unless the quantity names an element, that atom can be of another element from one member to the next, as the one that binds comes first. Outside metals each face has its own zero, its vacuum level, so a change of binding energy between faces includes that of their potentials, and spectra wouldn't show it as it stands. Members can differ in their site and coverage, and their own records have the known errors."], "members": [{"member": "H2S", "note": "2p3/2 of S in H2S, bonded to 2 H, and to 2 Rh of the surface; counted from free H2S's S bonded to 2 H", "r²SCAN": -0.84, "RPBE": -1.08, "PBEsol": -0.78}, {"member": "MeSH", "note": "2p3/2 of S in MeSH, bonded to H and C, and to 2 Rh of the surface; counted from free MeSH's S bonded to H and C; its sort is unchecked against measurements", "r²SCAN": -0.15, "RPBE": -0.36, "PBEsol": -0.1}, {"member": "EtSH", "note": "2p3/2 of S in EtSH, bonded to H and C, and to 2 Rh of the surface; counted from free EtSH's S bonded to H and C; its sort is unchecked against measurements", "r²SCAN": 0.02, "RPBE": -0.16, "PBEsol": 0.08}, {"member": "BuSH", "note": "2p3/2 of S in BuSH, bonded to H and C, and to 2 Rh of the surface; counted from free BuSH's S bonded to H and C; its sort is unchecked against measurements", "r²SCAN": 0.09, "RPBE": -0.09, "PBEsol": 0.16}], "agreement": {"margin": 0.1, "all methods": {"on_each_member's_sign": {"agree": 1, "disagree": 0, "too_close_to_tell": 3}, "on_each_pair's_order": {"agree": 5, "disagree": 0, "too_close_to_tell": 1}}, "RPBE against r²SCAN": {"on_each_member's_sign": {"agree": 2, "disagree": 0, "too_close_to_tell": 2}, "on_each_pair's_order": {"agree": 5, "disagree": 0, "too_close_to_tell": 1}, "mean_difference": -0.203, "mean_absolute_difference_as_percent_of_the_mean_size": 73.6, "mean_absolute_difference_in_changes_between_members_as_percent_of_their_mean_size": 7.1}, "PBEsol against r²SCAN": {"on_each_member's_sign": {"agree": 1, "disagree": 0, "too_close_to_tell": 3}, "on_each_pair's_order": {"agree": 5, "disagree": 0, "too_close_to_tell": 1}, "mean_difference": 0.06, "mean_absolute_difference_as_percent_of_the_mean_size": 21.8, "mean_absolute_difference_in_changes_between_members_as_percent_of_their_mean_size": 2.0}}}, {"quantity": "shift from the substrate's own line, of a surface atom that the species has changed, in eV", "methods_and_checks": ["Plane-wave PAW DFT in VASP 6.6.1, as the difference of total energies with and without a core hole, corrected on a surface for the hole's periodic images. Each functional takes the same structure, which r²SCAN+rVV10 in our DFT code relaxed, mostly from a learned potential's proposal. Each element's binding energies are tied to one measured line, so the functionals' agreement on their size shows little, and it's their changes between members that test them. The runs have a frozen core, and on our test molecules r²SCAN's 2p shifts of Al, Si, P and S were on average 6 to 7% larger than all-electron PySCF's, by up to 0.6 eV, and some metals' were off by as large a share or more. A small shift whose initial- and final-state parts nearly cancel can be off by a larger one. A member with unlike atoms of an element gives the sort that its note names. Unless the quantity names an element, that atom can be of another element from one member to the next, as the one that binds comes first. Outside metals each face has its own zero, its vacuum level, so a change of binding energy between faces includes that of their potentials, and spectra wouldn't show it as it stands. Members can differ in their site and coverage, and their own records have the known errors."], "members": [{"member": "H2S", "note": "3d5/2 of surface Rh bonded to 9 Rh, and to S of the species", "r²SCAN": -0.15, "RPBE": -0.17, "PBEsol": -0.18}, {"member": "MeSH", "note": "3d5/2 of surface Rh bonded to 9 Rh, and to S of the species; its sort is unchecked against measurements", "r²SCAN": -0.11, "RPBE": -0.13, "PBEsol": -0.14}, {"member": "EtSH", "note": "3d5/2 of surface Rh bonded to 9 Rh, and to S of the species; its sort is unchecked against measurements", "r²SCAN": -0.12, "RPBE": -0.14, "PBEsol": -0.15}, {"member": "BuSH", "note": "3d5/2 of surface Rh bonded to 9 Rh, and to S of the species; its sort is unchecked against measurements", "r²SCAN": -0.14, "RPBE": -0.17, "PBEsol": -0.17}], "agreement": {"margin": 0.1, "all methods": {"on_each_member's_sign": {"agree": 4, "disagree": 0}, "on_each_pair's_order": {"agree": 0, "disagree": 0, "too_close_to_tell": 6}}, "RPBE against r²SCAN": {"on_each_member's_sign": {"agree": 4, "disagree": 0}, "on_each_pair's_order": {"agree": 0, "disagree": 0, "too_close_to_tell": 6}, "mean_difference": -0.0225, "mean_absolute_difference_as_percent_of_the_mean_size": 17.3, "mean_absolute_difference_in_changes_between_members_as_percent_of_their_mean_size": null}, "PBEsol against r²SCAN": {"on_each_member's_sign": {"agree": 4, "disagree": 0}, "on_each_pair's_order": {"agree": 0, "disagree": 0, "too_close_to_tell": 6}, "mean_difference": -0.03, "mean_absolute_difference_as_percent_of_the_mean_size": 23.1, "mean_absolute_difference_in_changes_between_members_as_percent_of_their_mean_size": null}}}, {"quantity": "C 1s binding energy from the Fermi level, in eV", "methods_and_checks": ["Plane-wave PAW DFT in VASP 6.6.1, as the difference of total energies with and without a core hole, corrected on a surface for the hole's periodic images. Each functional takes the same structure, which r²SCAN+rVV10 in our DFT code relaxed, mostly from a learned potential's proposal. Each element's binding energies are tied to one measured line, so the functionals' agreement on their size shows little, and it's their changes between members that test them. The runs have a frozen core, and on our test molecules r²SCAN's 2p shifts of Al, Si, P and S were on average 6 to 7% larger than all-electron PySCF's, by up to 0.6 eV, and some metals' were off by as large a share or more. A small shift whose initial- and final-state parts nearly cancel can be off by a larger one. A member with unlike atoms of an element gives the sort that its note names. Unless the quantity names an element, that atom can be of another element from one member to the next, as the one that binds comes first. Outside metals each face has its own zero, its vacuum level, so a change of binding energy between faces includes that of their potentials, and spectra wouldn't show it as it stands. Members can differ in their site and coverage, and their own records have the known errors."], "members": [{"member": "MeSH", "note": "1s of C in MeSH, bonded to 3 H and S; its sort is unchecked against measurements", "r²SCAN": 284.99, "RPBE": 284.95, "PBEsol": 284.89}, {"member": "EtSH", "note": "1s of C in EtSH, bonded to 2 H, C and S; its sort is unchecked against measurements", "r²SCAN": 285.04, "RPBE": 285.0, "PBEsol": 284.97}, {"member": "BuSH", "note": "1s of C in BuSH, bonded to 2 H, C and S; its sort is unchecked against measurements", "r²SCAN": 285.02, "RPBE": 284.97, "PBEsol": 284.98}], "agreement": {"margin": 0.1, "all methods": {"on_each_member's_sign": {"agree": 3, "disagree": 0}, "on_each_pair's_order": {"agree": 0, "disagree": 0, "too_close_to_tell": 3}}, "RPBE against r²SCAN": {"on_each_member's_sign": {"agree": 3, "disagree": 0}, "on_each_pair's_order": {"agree": 0, "disagree": 0, "too_close_to_tell": 3}, "mean_difference": -0.0433, "mean_absolute_difference_as_percent_of_the_mean_size": 0.0, "mean_absolute_difference_in_changes_between_members_as_percent_of_their_mean_size": null}, "PBEsol against r²SCAN": {"on_each_member's_sign": {"agree": 3, "disagree": 0}, "on_each_pair's_order": {"agree": 0, "disagree": 0, "too_close_to_tell": 3}, "mean_difference": -0.07, "mean_absolute_difference_as_percent_of_the_mean_size": 0.0, "mean_absolute_difference_in_changes_between_members_as_percent_of_their_mean_size": null}}}]}